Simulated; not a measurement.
{"formula": "Ti2CrNi9", "space_group": "P4/mmm", "property": "optical response and colour of a metal", "method": {"name": "r²SCAN", "program": "dft", "known_error": "In our tests on 21 metals, its reflectance near 633 nm missed the measured one by 4 percentage points in the median, but by 19 to 28 in copper, TiN and AuAl₂, and in an earlier test by 38 in VN."}, "notes": ["The spectrum is that of independent particles, without local fields or spin–orbit coupling. The free electrons' damping isn't calculated, but taken as 0.1 eV. The transitions between bands are smeared by 0.1 eV, and their lifetimes, which would smooth peaks and dips, are left out.", "A reflectance is a flat surface's at normal incidence, and the colour is that of its mirror reflection in daylight. They and ε are means over polarisations. The film is free-standing and has that mean ε, and the sunlight is AM1.5G. The sphere is far smaller than the wavelength, and a value for a range is a mean over photon energy.", "These are the figures of the magnetic order that is given, and can change much with that order. The plasma energy and colour can be far off if the moments are false.", "The lowest plasmon is taken as the first energy at which ε₁ rises through zero with an ε₂ under 2, or under 5 if that zero is sharp. The strongest peak of energy loss can lie far higher. Over 8 eV ε₁ often grazes zero, so the plasmon can be many eV wide, and another zero could have counted. Its energy hasn't been tested against measurement.", "The remaining notes are on the crystal's structure and ground state.", "r²SCAN puts the magnetic metals Cr, Fe and Co too low in energy beside many of their compounds, so one that has been made can seem unstable, most of all where that element is among its competing phases.", "r²SCAN can give a metal moments that are too large, or that the real one lacks, and can choose the wrong order."], "values": {"unscreened_plasma_energy_of_free_electrons_eV": 2.65, "least_unscreened_plasma_energy_over_polarisations_eV": 2.08, "polarisation_of_plasmon_and_onset": "across c", "lowest_plasmon_eV": 10.96, "interband_onset_eV": null, "reflectance_percent": {"450 nm": 68, "550 nm": 65, "633 nm": 65, "650 nm": 65}, "permittivity_at_633_nm": {"ε1": 4.2, "ε2": 47}, "interband_ε2": {"0.5 eV": 36, "0.75 eV": 31, "1 eV": 42, "1.25 eV": 49, "1.5 eV": 45, "2 eV": 47, "3 eV": 22, "5 eV": 7.9}, "colour_CIELAB": {"L*": 85, "a*": 2, "b*": -2, "C*": 2}, "sunlight_absorbed_by_an_opaque_piece_percent": 36, "daylight_through_a_10_nm_film_percent": 10, "width_of_hyperbolic_range_eV": 0.0, "absorption_of_a_small_sphere_in_water_um2_per_um3": {"400 to 700 nm": 7.7, "700 to 1350 nm": 2.4}, "mean_interband_ε2_from_800_to_2500_nm": 41}, "structure": {"cell": {"a": 3.558, "c": 10.682}, "sites": [["Ti", "2g", 0, 0, 0.3313], ["Cr", "1a", 0, 0, 0], ["Ni", "1c", 0.5, 0.5, 0], ["Ni", "2e", 0, 0.5, 0.5], ["Ni", "2h", 0.5, 0.5, 0.333], ["Ni", "4i", 0, 0.5, 0.1654]], "relaxed_in": "r²SCAN", "starting_structure": "a calculated one from the Alexandria database"}, "ground_state": {"method": "r²SCAN", "program": "dft", "energy_above_hull_meV_per_atom": 28, "magnetic_order": "ferromagnetic"}, "notes_on_the_results": {"notes": ["The free electrons' plasma energy is 2.65 eV (2.9 across c and 2.1 along c). The plasmon is given for light polarised across c, where the crystal conducts best. That polarisation's ε₁ first rises through zero at 0.53 eV, but with an ε₂ of 40 that is too damped to count as a plasmon. The lowest zero that is sharp, or has little loss, is the plasmon at 10.96 eV.", "Up to 8 eV, the mean ε₂ of the transitions between bands has a local peak of 49 at 1.3 eV. For light polarised across c, the ε₂ of the transitions between bands is already over 1 at 0.3 eV, the lowest energy that is looked at, so no onset is given. A clear window, in which it stays under 1 just above the plasmon, is looked for only where the plasmon lies under 5 eV.", "The absorption of a small sphere of it in water has no strong, clear peak between 0.5 and 5 eV, but rises to 66 μm² per μm³ by 5 eV. The sphere's plasmon needs ε₁ near −3.5 and a small ε₂.", "From 0.3 eV, the lowest energy that is looked at, to 0.52 eV, ε₁ is negative for one polarisation and positive for another, and that is the widest of several such stretches. But to count as hyperbolic it has to be larger in size than ε₂ in both, and no such range is 0.05 eV wide. Within that stretch it comes nearest at 0.35 eV, where ε is −40 + 67i across c and 27 + 45i along c."]}, "run_times": {"this_property": ["r²SCAN single point with independent-particle optics (12 atoms, 784 k-points, 196-point k-mesh for the optics, 209 bands, k·p interpolation between the k-points, spin-polarised): 83 s on 16 vCPUs (AMD EPYC)."]}}